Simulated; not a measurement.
{"formula": "Tm2MoSbO8", "space_group": "Cmmm", "property": "relaxed structure and formation energy", "method": {"name": "r²SCAN+U (U = 2.7 eV on Mo)", "program": "our DFT code", "known_error": "On oxides and halides with a U in our tests, it missed measured formation enthalpies by 0.03 eV per atom and volumes by 1% on average. Its competing phases and elements may have used any of our builds. Put on one zero, their energies agreed within 0.13 meV per atom in nine of ten, but about one magnetic run in fifty ended in another state."}, "notes": ["A learned potential took the relaxation's first steps, and DFT finished it. No distortion of lower symmetry was looked for, except any that an order of spins or orbitals brings, so the crystal may be unstable against one.", "The values with spin–orbit coupling rest on a further run, with no atom moved and the spins started along c. All the others leave it out. In our tests on six compounds, our DFT code and VASP differed by 0.01 eV per atom on average in the coupling's effect on the formation energy.", "The hull is built from a list of measured and predicted phases of these elements, in the same method. Most of those were relaxed by a learned potential and then loosely by DFT, which in a few left the potential's cell as it was.", "The energies of the metals with a U, and of O₂, F₂ and Cl₂, each have a shift that is fitted to measured formation enthalpies.", "A label such as O1 counts that element's sites, in the structure's order.", "Our list of phases has no other structure of this formula, so none was compared.", "Tm is calculated as trivalent, with its 4f electrons held in the core, so their moment and levels are left out. Its PAW file is pslibrary's, regenerated with an added f projector that was set by agreement with VASP.", "Holding 4f in the core leaves false steps in formation energy from one lanthanide to the next. In our tests against measurement, and relative to La₂O₃, the sesquioxides in plain r²SCAN are bound too weakly by 0.4 eV for each Pr, 0.25 for Nd and 0.1 for Sm, and too strongly by up to 0.1 for Tb to Er and 0.2 for Tm. Gd's and Lu's, with 4f in the valence, are 0.15 and 0.2 too weak on that scale. The steps are smaller in alloys. The energy above the hull mostly cancels these steps. A frozen 4f shell overstates the lanthanides' contraction. In our r²SCAN tests against measured cells, insulators' volumes were typically 2% too large with Pr or Nd and 1 to 2% too small with Dy to Tm, against 0.5% too large with Y, La or Lu. Tm's empty 4f level may really lie below the conduction band, and narrow the gap.", "Its gap is called direct or indirect in the zone of the magnetic cell, which is twice as large as the crystal's primitive cell and folds its bands.", "The gap in r²SCAN+U may be too narrow, but a U on Mo or W can also open a gap in a crystal that is really a metal.", "Its values with spin–orbit coupling are our DFT code's without it, plus the changes that VASP finds in r²SCAN+U, since our DFT code can't add it with our PAW files that hold 4f electrons in the core.", "r²SCAN+U can choose the wrong magnetic order, or give one to a crystal that really has none.", "A U can give moments to a compound with one d electron that really has none, as it does the metal SrVO₃, and VO₂, whose ions really pair."], "caution": "Some of these results are doubtful; see the notes after them.", "values": {"formation_energy_eV_per_atom": -2.794, "energy_above_hull_meV_per_atom": 72, "band_gap_eV": 2.61, "gap_is_direct": false, "least_direct_gap_eV": 2.73, "density_g_per_cm3": 7.43, "volume_Å3_per_atom": 12.74, "magnetic_order_without_4f_moments": "antiferromagnetic", "kind_of_order_is_decided_in_this_method": true, "net_moment_without_4f_moments_μB_per_formula_unit": 0.0, "formation_energy_with_spin_orbit_eV_per_atom": -2.784, "band_gap_with_spin_orbit_eV": 2.6, "dimensions_of_bonding": 3, "is_polar": false, "nearest_neighbours_Å": {"Mo–O": 1.88, "Sb–O": 1.95, "Tm–O": 2.15}, "neighbours": {"Tm": "6 O (2 at 2.15, 2 at 2.21 and 2 at 2.23 Å) [TmO₆ octahedron, angles 83 to 96°]", "Mo": "6 O (2 at 1.88 and 4 at 2.06 Å) [MoO₆ octahedron, angles 75 to 105°]", "Sb": "6 O (2 at 1.95 and 4 at 2.04 Å) [SbO₆ octahedron, angles 76 to 104°]", "O1": "1 Mo at 1.88 Å and 2 Tm at 2.21 Å", "O2": "1 Sb at 1.95 Å and 2 Tm at 2.15 Å", "O3": "1 Sb at 2.04 Å, 1 Mo at 2.06 Å and 1 Tm at 2.23 Å"}, "shortest_distances_of_other_pairs_Å": {"Tm–Tm": 3.22, "Mo–Sb": 3.24, "Tm–Sb": 3.74, "Tm–Mo": 3.75}, "lowest_mixture_of_other_formulas": [{"formula": "TmMoO4", "space_group": "C2/c", "share_of_atoms": 0.5, "formation_energy_eV_per_atom": -2.958, "structure_is_from": "Alexandria"}, {"formula": "TmSbO4", "space_group": "P-1", "share_of_atoms": 0.5, "formation_energy_eV_per_atom": -2.775, "structure_is_from": "the Materials Project"}], "energy_above_that_mixture_meV_per_atom": 72}, "structure": {"cell": {"a": 6.752, "b": 6.988, "c": 6.479}, "sites": [["Tm", "4k", 0, 0, 0.2514], ["Mo", "2b", 0.5, 0, 0], ["Sb", "2c", 0.5, 0, 0.5], ["O", "4g", 0.2219, 0, 0], ["O", "4h", 0.2116, 0, 0.5], ["O", "8n", 0, 0.3198, 0.2515]], "relaxed_in": "r²SCAN+U (U = 2.7 eV on Mo)", "before_relaxation": {"source": "a calculated one from the Alexandria database", "space_group": "Cmmm", "cell": {"a": 6.827, "b": 7.085, "c": 6.548}, "sites": [["Tm", "4k", 0, 0, 0.2515], ["Mo", "2b", 0.5, 0, 0], ["Sb", "2c", 0.5, 0, 0.5], ["O", "4g", 0.2192, 0, 0], ["O", "4h", 0.2107, 0, 0.5], ["O", "8n", 0, 0.3193, 0.2514]]}}, "notes_on_the_results": {"notes": ["Through its 6 O, Tm shares edges with 2 Tm, and corners with 4 Mo and 4 Sb. Through its 6 O, Mo shares edges with 2 Sb, and corners with 8 Tm. Through its 6 O, Sb shares edges with 2 Mo, and corners with 8 Tm.", "The formation energy is relative to hcp Tm (taken without spin, though weak 5d moments would lower that metal by about 25 meV per atom in r²SCAN with 4f frozen), Mo's fitted energy, rhombohedral Sb and O₂'s fitted energy.", "Occupations of the d shells' natural orbitals, out of 1 for each spin, with U = 2.7 eV on Mo: Mo, majority 0.96, 0.42, 0.37, 0.34 × 2 and minority 0.39, 0.36, 0.29 × 2, 0.12.", "The electrons with a U may settle in several states, and this is the lowest that a search found in this cell.", "In VASP's r²SCAN+U, the gap with spin–orbit coupling is 2.62 eV, against 2.63 eV without it. VASP's runs for spin–orbit coupling didn't start from its filling of the orbitals, and with a U they may have ended in others."]}, "run_times": {"relaxation_and_ground_state": ["The learned potential PET-OMat, first guess at the structure, which DFT may not use (12 atoms): 8 s on 4 vCPUs (AMD EPYC).", "Our DFT code, r²SCAN+U single point, 15 runs: from 4 s (12 atoms, 36 k-points, light settings) to 13 s (12 atoms, 256 k-points, spin-polarised) on 4 vCPUs (AMD EPYC), summing to 2.1 min.", "Our DFT code, r²SCAN+U single point (24 atoms, 128 k-points, spin-polarised): 40 s on 16 vCPUs (Intel Xeon).", "Our DFT code, r²SCAN+U search for the lowest filling of the orbitals, 2 runs (spin-polarised, light settings): 7 s (24 atoms, 12 k-points) and 8 s (12 atoms, 3×3×3 k-mesh) on 4 vCPUs (AMD EPYC).", "Our DFT code, r²SCAN+U relaxation (12 atoms, 72 k-points, spin-polarised, 5 steps): 8 s on 16 vCPUs (Intel Xeon).", "Our DFT code, r²SCAN+U single point with band energies, 3 runs (24 atoms, 128 k-points, spin-polarised): from 20 s (bands at 17 k-points) to 53 s (bands at 93 k-points) on 16 vCPUs, summing to 1.7 min."]}}